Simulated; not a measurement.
{"formula": "LaPt2In", "space_group": "R-3m", "property": "optical response and colour of a metal", "method": {"name": "r²SCAN", "program": "dft", "known_error": "In our tests on 21 metals, its reflectance near 633 nm missed the measured one by 4 percentage points in the median, but by 19 to 28 in copper, TiN and AuAl₂, and in an earlier test by 38 in VN."}, "notes": ["The spectrum is that of independent particles, without local fields or spin–orbit coupling. The free electrons' damping isn't calculated, but taken as 0.1 eV. The transitions between bands are smeared by 0.1 eV, and their lifetimes, which would smooth peaks and dips, are left out.", "A reflectance is a flat surface's at normal incidence, and the colour is that of its mirror reflection in daylight. They and ε are means over polarisations. The film is free-standing and has that mean ε, and the sunlight is AM1.5G. The sphere is far smaller than the wavelength, and a value for a range is a mean over photon energy. The dip is the lowest clear local minimum from 390 to 750 nm, and its place is only rough.", "r²SCAN misplaces the f levels of La, so the transitions from or to them are unreliable.", "The lowest plasmon is taken as the first energy at which ε₁ rises through zero with an ε₂ under 2, or under 5 if that zero is sharp. The strongest peak of energy loss can lie far higher. Over 8 eV ε₁ often grazes zero, so the plasmon can be many eV wide, and another zero could have counted. Its energy hasn't been tested against measurement."], "caution": "The crystal's structure or ground state is in some doubt; see the notes after the results.", "structure": {"cell": {"a": 4.621, "c": 14.564}, "sites": [["La", "3a", 0, 0, 0], ["Pt", "6c", 0, 0, 0.2124], ["In", "3b", 0, 0, 0.5]], "relaxed_in": "r²SCAN", "starting_structure": "a calculated one from the Alexandria database"}, "values": {"unscreened_plasma_energy_of_free_electrons_eV": 5.35, "least_unscreened_plasma_energy_over_polarisations_eV": 3.95, "polarisation_of_plasmon_and_onset": "across c", "lowest_plasmon_eV": 11.66, "interband_onset_eV": null, "reflectance_percent": {"450 nm": 45, "550 nm": 48, "633 nm": 51, "650 nm": 53}, "permittivity_at_633_nm": {"ε1": -2.5, "ε2": 11}, "dip_in_reflectance": {"wavelength_nm": 460, "reflectance_percent": 44}, "interband_ε2": {"0.5 eV": 55, "0.75 eV": 45, "1 eV": 26, "1.25 eV": 18, "1.5 eV": 17, "2 eV": 11, "3 eV": 12, "5 eV": 7.2}, "plasmonic_quality_−ε1/ε2_at_633_nm": 0.23, "colour_CIELAB": {"L*": 75, "a*": 2, "b*": 2, "C*": 3}, "sunlight_absorbed_by_an_opaque_piece_percent": 40, "daylight_through_a_10_nm_film_percent": 36, "width_of_hyperbolic_range_eV": 0.0, "absorption_of_a_small_sphere_in_water_um2_per_um3": {"400 to 700 nm": 19, "700 to 1350 nm": 6.3}, "mean_interband_ε2_from_800_to_2500_nm": 30}, "ground_state": {"method": "r²SCAN", "program": "dft", "energy_above_hull_meV_per_atom": 25, "magnetic_order": "none"}, "notes_on_the_results": {"notes": ["The free electrons' plasma energy is 5.35 eV (5.9 across c and 3.9 along c). The plasmon is given for light polarised across c, where the crystal conducts best. That polarisation's ε₁ first rises through zero at 4.39 eV, but with an ε₂ of 7.1 that is too damped to count as a plasmon. The lowest zero that is sharp, or has little loss, is the plasmon at 11.66 eV.", "For light polarised across c, the ε₂ of the transitions between bands is already over 1 at 0.3 eV, the lowest energy that is looked at, so no onset is given. A clear window, in which it stays under 1 just above the plasmon, is looked for only where the plasmon lies under 5 eV.", "At 633 nm, by axis, ε is −6.2 + 11i across c and 4.9 + 10i along c. Depending on the polarisation, it reflects 58% across c and 37% along c, a contrast of 22 points by the unrounded values.", "The absorption of a small sphere of it in water has no strong, clear peak between 0.5 and 5 eV, but rises to 64 μm² per μm³ by 5 eV. The sphere's plasmon needs ε₁ near −3.5 and a small ε₂.", "From 1.66 eV to 3.47 eV, ε₁ is negative for one polarisation and positive for another, and that is the widest of several such stretches. But to count as hyperbolic it has to be larger in size than ε₂ in both, and no such range is 0.05 eV wide. Within that stretch it comes nearest at 1.98 eV, where ε is −5.8 + 11i across c and 5.0 + 10i along c.", "The remaining notes are on the crystal's structure and ground state.", "Another structure of this formula, one built by analogy with a form of LiLaPt₂, in space group Pnma, lies 24 meV per atom below the crystal."]}, "run_times": {"this_property": ["r²SCAN single point with independent-particle optics (4 atoms, 675 k-points, 79 bands, k·p interpolation between the k-points): 62 s on 4 vCPUs (Intel Xeon)."]}}